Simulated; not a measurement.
{"formula": "Rb2MnZr2Se6", "space_group": "C2/m", "property": "magnetic ground state among collinear orders", "method": {"name": "r²SCAN+rVV10", "program": "dft", "known_error": "On insulators without a U in our tests, it told rightly whether a magnet has a net moment or is an antiferromagnet in 124 of 135, missed measured ordered moments by 0.4 μB on average, and gave an order to 9 of 22 that really have none. Its competing phases and elements may have used any of our builds. Put on one zero, their energies agreed within 0.13 meV per atom in nine of ten, but about one magnetic run in fifty ended in another state."}, "notes": ["The moments are spins alone, and a site's is that within a sphere whose radius is about 0.4 of its atom's shortest bond.", "Without a U, the gap in r²SCAN+rVV10 of a compound with moments on an open d shell can be several times too narrow.", "The nearest spins form triangles, whose three spins can't all be opposed. So a non-collinear order, which this search leaves out, may be lower."], "caution": "Some of these results are doubtful; see the notes after them.", "values": {"magnetic_order": "antiferromagnetic", "kind_of_order_is_decided_in_this_method": true, "net_moment_μB_per_formula_unit": 0.0, "site_moments_μB": {"Mn": [4.41, -4.41]}, "list_of_orders": [{"order": "the ground state's order (spins opposed in 2/3 of the Mn–Mn pairs at 6.74 Å and all at 8.36 Å)", "energy_meV_per_magnetic_atom": -4.0}, {"order": "spins opposed in 2/3 of the Mn–Mn pairs at 6.74 Å and none at 8.36 Å", "energy_meV_per_magnetic_atom": -4.0}, {"order": "spins opposed in none of the Mn–Mn pairs at 6.74 Å and all at 8.36 Å", "energy_meV_per_magnetic_atom": 0.0}, {"order": "parallel spins", "energy_meV_per_magnetic_atom": 0}]}, "structure": {"cell": {"a": 6.749, "b": 11.661, "c": 8.356, "beta": 105.34}, "sites": [["Rb", "4g", 0, 0.1653, 0], ["Mn", "2c", 0, 0, 0.5], ["Zr", "4h", 0, 0.3329, 0.5], ["Se", "4i", 0.2787, 0, 0.3113], ["Se", "8j", 0.2308, 0.1673, 0.6876]], "relaxed_in": "r²SCAN+rVV10", "starting_structure": "a calculated one from the Alexandria database"}, "ground_state": {"method": "r²SCAN+rVV10", "program": "dft", "energy_above_hull_meV_per_atom": 0}, "notes_on_the_results": {"notes": ["By their coarse meshes of k-points, the list's energies can be several meV off.", "Spins are opposed in 2/3 of the Mn–Mn pairs at 6.74 Å and in all at 8.36 Å. The spins form alternating (1 1 −1) layers, 5.3 Å apart. With its spins parallel, the net moment is 5.00 μB per formula unit, which counts the spin outside the spheres too.", "This is the lowest state found from six collinear starts. The list's distances and energies, per Mn, are from rougher runs with fewer k-points, on the structure relaxed from parallel spins. With the full k-points, and relaxed only where that promised a gain, this state lies 1.7 meV per Mn below parallel spins. Relaxing this order promised next to no gain, so its structure is the one to which the parallel start relaxed."]}}